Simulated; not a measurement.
{"formula": "ScFeP", "space_group": "Pnma", "property": "magnetic ground state among collinear orders", "method": {"name": "r²SCAN", "program": "dft", "known_error": "On metals of V to Ni other than oxides and halides in our tests, it told rightly whether a magnet has a net moment or is an antiferromagnet in 82 of 96, made strong magnets' net moments 14% too large on average, and gave moments to 13 of 22 that have no magnetic order. Its competing phases and elements may have used any of our builds. Put on one zero, their energies agreed within 0.13 meV per atom in nine of ten, but about one magnetic run in fifty ended in another state."}, "notes": ["The moments are spins alone, and a site's is that within a sphere whose radius is about 0.4 of its atom's shortest bond.", "Moments that are too large can reverse the polarisation's sign, as they do in iron.", "r²SCAN puts the magnetic metals Cr, Fe and Co too low in energy beside many of their compounds, so one that has been made can seem unstable, most of all where that element is among its competing phases.", "In our tests r²SCAN made most magnetic metals' net moments too large, a few by over half. A weak moment can be several times too large, and even a large one may not be real."], "caution": "Some of these results are doubtful; see the notes after them.", "structure": {"cell": {"a": 6.399, "b": 3.631, "c": 7.463}, "sites": [["Sc", "4c", 0.0409, 0.25, 0.1726], ["Fe", "4c", 0.1266, 0.25, 0.5536], ["P", "4c", 0.2576, 0.25, 0.8665]], "relaxed_in": "r²SCAN", "starting_structure": "a calculated one from the Open Quantum Materials Database"}, "values": {"magnetic_order": "ferromagnetic", "kind_of_order_is_decided_in_this_method": true, "net_moment_μB_per_formula_unit": 2.01, "magnetisation_T": 0.54, "site_moments_μB": {"Sc": -0.21, "Fe": 2.44}, "spin_polarisation_at_fermi_level_percent": -69, "list_of_orders": [{"order": "parallel spins", "energy_meV_per_magnetic_atom": 0}, {"order": "spins opposed in none of the Fe–Fe pairs at 2.56 Å, all at 4.34 Å and all at 5.55 Å", "energy_meV_per_magnetic_atom": 52}, {"order": "spins opposed in none of the Fe–Fe pairs at 2.56 Å, half at 4.34 Å and half at 5.55 Å", "energy_meV_per_magnetic_atom": 70}, {"order": "spins opposed in half of the Fe–Fe pairs at 2.56 Å, all at 4.34 Å and all at 5.55 Å", "energy_meV_per_magnetic_atom": 263}, {"order": "spins opposed in all of the Fe–Fe pairs at 2.56 Å, all at 4.34 Å and all at 5.55 Å", "energy_meV_per_magnetic_atom": 319}]}, "ground_state": {"method": "r²SCAN", "program": "dft", "energy_above_hull_meV_per_atom": 62}, "notes_on_the_results": {"notes": ["By their coarse meshes of k-points, the list's energies can be several meV off.", "The polarisation is averaged over about 0.1 eV, and is negative since it favours the minority spin.", "This is the lowest state found from 19 collinear starts. The list's distances and energies, per Fe, are from rougher runs with fewer k-points, on the structure relaxed from parallel spins. With the two compared states relaxed and with the full k-points, the best other state lies 48 meV per Fe higher. The list leaves out further states, from +268 up."]}}